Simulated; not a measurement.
{"formula": "Sc2SnC", "space_group": "R-3m", "property": "plasma frequency and Fermi velocity", "method": {"name": "r²SCAN", "program": "The DFT code and BoltzTraP2 26.3.1", "known_error": "In our tests on 28 metals, its plasma frequencies missed the measured ones by 13% in the median and were mostly too high, most of all in the magnets Fe and FeSn, at 1.7 and 2.6 times the measured."}, "notes": ["BoltzTraP2 interpolated the bands from 319 irreducible k-points. The sums over the Fermi surface are at 300 K, without spin–orbit coupling. The plasma frequency is Drude's, unscreened. All electrons are taken to have one mean free path λ, which isn't calculated. Correlations that make electrons heavier are left out."], "caution": "The crystal's structure or ground state is in some doubt; see the notes after the results.", "structure": {"cell": {"a": 3.375, "c": 22.225}, "sites": [["Sc", "6c", 0, 0, 0.2211], ["Sn", "3a", 0, 0, 0], ["C", "3b", 0, 0, 0.5]], "relaxed_in": "r²SCAN", "starting_structure": "a calculated one from the Alexandria database"}, "values": {"plasma_frequency_eV": 4.8, "rms_fermi_velocity_1e5_m_per_s": 6.48, "resistivity_times_mean_free_path_1e-16_ohm_m2": 17.8, "lowest_plasma_frequency_eV": 1.95, "highest_plasma_frequency_eV": 5.71, "resistivity_times_mean_free_path_along_best_axis_1e-16_ohm_m2": 13.5, "resistivity_times_mean_free_path_along_worst_axis_1e-16_ohm_m2": 49.7}, "ground_state": {"method": "r²SCAN", "program": "dft", "energy_above_hull_meV_per_atom": 10, "magnetic_order": "none"}, "notes_on_the_results": {"notes": ["The plasma frequency is 5.71 eV in the ab plane and 1.95 along c, with a root mean square of 4.80. On their own k-mesh, these sums have 0.38 states per eV and atom at the Fermi level.", "The resistivity times λ is 13.5 × 10⁻¹⁶ Ω m² in the ab plane and 49.7 along c, with a harmonic mean of 17.8.", "The remaining notes are on the crystal's structure and ground state.", "The crystal lies 10 meV per atom above another structure of this formula, one from OQMD in space group P6_3/mmc."]}, "run_times": {"this_property": ["r²SCAN single point with band energies, 3 runs (4 atoms, 722 k-points): from 8 s (bands at 132 k-points) to 14 s (bands at 320 k-points) on 4 vCPUs (Intel Xeon), summing to 34 s.", "BoltzTraP2, band interpolation and Boltzmann transport, 2 runs (4 atoms, 2 bands): 7 s (132 irreducible k-points) and 9 s (319 irreducible k-points) on 4 vCPUs (Intel Xeon).", "Together these used 3.3 vCPU-minutes."]}}